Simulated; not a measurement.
{"formula": "Sr3Sn4Sb", "space_group": "I4/mcm", "property": "band gap", "method": {"name": "HSE06, without phonons or spin–orbit coupling", "program": "dft", "known_error": "In our tests HSE06 closed several narrow gaps, of up to 0.3 eV, and an optical one of 0.75 eV. A zero can also be false where the real crystal has a lower symmetry."}, "notes": ["The remaining notes are on the crystal's structure and ground state.", "r²SCAN puts grey tin, the reference for Sn, about 0.1 eV per atom too far below white tin, the metal (against the real difference in Mehl et al., arXiv:2010.07168). So a metal's formation energy can be about 0.1 eV too high for each Sn atom, as our fit to measured intermetallics also finds, with a wide scatter. That changes its energy above the hull only where elemental Sn is a competing phase."], "structure": {"cell": {"a": 8.968, "c": 12.803}, "sites": [["Sr", "4a", 0, 0, 0.25], ["Sr", "8h", 0.1666, 0.6666, 0], ["Sn", "16l", 0.1435, 0.6435, 0.3072], ["Sb", "4c", 0, 0, 0]], "relaxed_in": "r²SCAN", "starting_structure": "a calculated one, made by putting other elements into a structure from the Materials Project or the Crystallography Open Database and relaxing it with the learned potential PET-OMat"}, "values": {"band_gap_eV": 0.0, "band_gap_with_spin_orbit_eV": null}, "ground_state": {"method": "r²SCAN", "program": "dft", "energy_above_hull_meV_per_atom": 14, "band_gap_eV": 0.0, "band_gap_with_spin_orbit_eV": 0.0, "magnetic_order": "none"}, "notes_on_the_results": {"notes": ["HSE06 with spin–orbit coupling wasn't run, since so plain a metal would have no gap with it either."]}, "run_times": {"this_property": ["HSE06 single point with band energies (16 atoms, 3×3×3 k-mesh, bands at 5 k-points): 41 s on 16 vCPUs (AMD EPYC)."]}}